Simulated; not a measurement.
{"formula": "Sc3AsOS", "space_group": "P2_1/m", "property": "orbital make-up of the electronic states", "method": {"name": "r²SCAN, with Löwdin's projections of the states", "program": "our DFT code", "known_error": "In our tests on 61 crystals, our DFT code and VASP agreed within 0.05 eV on a centre and 1 point on a share nine times in ten, but another choice of orbitals often changes a share by 10 to 60% of itself, and typically moves a centre by 0.1 eV, or by 0.3 for an early metal's d and 0.7 for a metal's p."}, "notes": ["Our DFT code projects the states on free atoms' orbitals, made orthogonal by Löwdin's method, and our own script averages over energy, so counts and shares are approximate.", "A shell's centre is the mean energy of the middle 80% of its filled states, over all its element's atoms, and its marks are the means around their 10% and 90% points. Its count includes its share of the bonds, so a formally empty shell has one too.", "What a shell has below the lowest energy that is counted, as in the 2s bands of N, O and F, is left out, so its count can be short.", "Energies are from the Fermi level, and states are counted down to −12 eV, or −17 for As 4s. A shell may have gaps between its marks, so its centre is a mean and needn't be a level. Weight in a distant band can pull a mark far out, and the centre too.", "Densities of states are of both spins, and are converged to about 5%, except beside narrow peaks and in dips. Those at the Fermi level are averaged over about 0.1 eV, so beside a steep edge they take in its tail.", "The rest of the states lies in shells that aren't named, such as most elements' outer s, or in no orbital, as between the atoms. Most metals' empty p shells aren't projected on, so their neighbours' counts and shares take in part of that weight.", "The d shell of Sc is wide enough to take in part of the neighbours' states, so its weight in the filled states and at the Fermi level can be too high."], "structure": {"cell": {"a": 7.613, "b": 3.671, "c": 7.98, "beta": 99.48}, "sites": [["Sc", "2e", 0.0947, 0.25, 0.3397], ["Sc", "2e", 0.3291, 0.25, 0.995], ["Sc", "2e", 0.6033, 0.25, 0.3567], ["As", "2e", 0.6653, 0.25, 0.7097], ["O", "2e", 0.6, 0.25, 0.0915], ["S", "2e", 0.1498, 0.25, 0.6669]], "relaxed_in": "r²SCAN", "starting_structure": "a calculated one from the Alexandria database"}, "values": {"filled_shells": {"Sc 3d": {"electrons_per_atom": 1.7, "centre_eV": -3.48, "lower_mark_eV": -7.2, "upper_mark_eV": -0.3}, "As 4s": {"electrons_per_atom": 1.6, "centre_eV": -11.69, "lower_mark_eV": -12.1, "upper_mark_eV": -10.5}, "As 4p": {"electrons_per_atom": 4.1, "centre_eV": -3.47, "lower_mark_eV": -5.3, "upper_mark_eV": -2.5}, "O 2p": {"electrons_per_atom": 4.9, "centre_eV": -6.2, "lower_mark_eV": -7.2, "upper_mark_eV": -4.4}, "S 3p": {"electrons_per_atom": 4.8, "centre_eV": -5.38, "lower_mark_eV": -6.7, "upper_mark_eV": -4.1}}, "states_at_the_fermi_level_per_eV_per_atom": 0.42, "mean_states_per_eV_per_atom_in_ranges_from_the_fermi_level": {"−1.5 to 0 eV": 0.22, "−0.3 to 0 eV": 0.33, "0 to 0.3 eV": 0.62, "0 to 1.5 eV": 0.75}, "shares_at_the_fermi_level_percent": {"Sc 3d": 81, "As 4p": 3, "S 3p": 2, "O 2p": 2, "the rest": 12}, "states_at_the_fermi_level_per_eV_per_atom_of_its_element": {"Sc 3d": 0.69, "As 4s": 0.005, "As 4p": 0.088, "O 2p": 0.046, "S 3p": 0.05}}, "ground_state": {"method": "r²SCAN", "program": "our DFT code", "energy_above_hull_meV_per_atom": 102, "magnetic_order": "none"}, "notes_on_the_results": {"notes": ["Within 1.5 eV of the Fermi level the density of states, per eV and atom and averaged over about 0.1 eV, is highest (1.22) at the upper end of that range. Unaveraged, it is under 0.002, as in a gap or a very light band, from about −1.57 to −1.37 eV."]}, "run_times": {"this_property": ["Our DFT code, r²SCAN single point with density of states (12 atoms, 250 k-points, 1,458-point k-mesh for the density of states): 38 s on 16 vCPUs (AMD EPYC)."]}}